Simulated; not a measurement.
{"formula": "CuAl0.25B0.75Se2", "space_group": "I-42d", "property": "random alloy", "of": {"alloy": "CuAl1-xBxSe2", "x": 0.75}, "method": {"name": "r²SCAN on a special quasirandom cell of 112 atoms, at 0 K and without the entropy of mixing; the gap is HSE06's without spin–orbit coupling, self-consistent on one k-point, plus what a dense mesh adds in the end members, and with degenerate band edges averaged", "program": "The DFT code, and icet 4.0 for the arrangement", "known_error": "In our tests on 14 alloys of tetrahedral semiconductors, the gap (with spin–orbit coupling, where that was calculated) was on average 0.2 eV narrower than the measured one (mostly at low temperature); and outside the nitrides the bowing was on average 0.1 eV off, and usually too small."}, "notes": ["A point with no name holds a band edge of an end member, and in the alloy may lie on a valley's slope.", "The gap with spin–orbit coupling is HSE06's, less the 0.02 eV that the coupling takes from the end members' gaps in r²SCAN, in proportion.", "The distances are means over each shared site's 4 nearest atoms.", "Our list of phases has no other structure of this formula, so none was compared.", "Coordinates of k are in the reciprocal axes of the conventional cell."], "structure": {"cell": {"a": 5.361, "c": 10.032}, "sites": [["Cu", "4a", 0, 0, 0], [{"Al": 0.25, "B": 0.75}, "4b", 0, 0, 0.5], ["Se", "8d", 0.285, 0.25, 0.125]], "relaxed_in": "r²SCAN", "starting_structure": "one between the relaxed CuAlSe2 and CuBSe2, both begun in the structure of CuAlSe2, which is a measured one from the Crystallography Open Database"}, "values": {"band_gap_eV": 2.52, "band_gap_with_spin_orbit_eV": 2.5, "gap_type": "direct", "valence_top_at": "Γ", "conduction_bottom_at": "Γ", "gaps_to_the_conduction_edge_at_other_points_eV": {"near k = (0.23, 0, 1)": 2.69}, "bowing_at_this_x_eV": -0.05, "end_members_gaps_in_this_structure_eV": {"CuAlSe2": 2.28, "CuBSe2": 2.39}, "mixing_energy_meV_per_atom": 22.4, "interaction_parameter_eV_per_shared_site": 0.477, "formation_energy_eV_per_atom": -0.306, "density_g_per_cm3": 5.44, "volume_Å3_per_atom": 18.02, "volume_above_vegards_law_percent": 0.1, "mean_nearest_neighbour_distances_Å": {"Al–Se": 2.37, "B–Se": 2.1}}, "ground_state": {"method": "r²SCAN", "program": "dft", "energy_above_hull_meV_per_atom": 54}, "notes_on_the_results": {"notes": ["Two conduction states at Γ cross in this series. One is zinc blende's s-like state, which is the lower of the two in CuAlSe2. The cations' order folds the other to Γ from zinc blende's zone boundary, and it's the lower in CuBSe2, whose least gap needn't be at Γ. This cell's edge is the folded one, by an unfolding of its semilocal levels onto zinc blende, with the shift that HSE06 gives them in the end members. So its gap at Γ is direct only by folding, and probably absorbs light weakly. The bowing is taken between the end members' HSE06 gaps to that same state, which are 2.85 eV in CuAlSe2 and 2.39 in CuBSe2.", "Among measured and predicted phases the hull is of Cu3BSe4 (I-42m), BSe (C2/m) and CuAlSe2 (I-42d), and lies 32 meV per atom below the end members in this structure, from which the mixing energy is taken.", "The structure is the supercell's average, in CuAlSe2's symmetry, and the atoms lie up to 0.33 Å from its sites. A learned potential took the relaxation's first steps, and DFT finished it.", "The formation energy is relative to fcc Cu, fcc Al, α-rhombohedral B and trigonal Se."]}, "run_times": {"this_property": ["r²SCAN single point, 7 runs (8 atoms): from 6 s (245 k-points) to 24 s (288 k-points) on 4 vCPUs, summing to 97 s.", "r²SCAN relaxation, 3 runs (8 atoms, 75 k-points): from 11 s to 16 s (both of those: 4 steps) on 4 vCPUs, summing to 40 s.", "r²SCAN relaxation (112 atoms, 2×2×2 k-mesh, 4 steps): 2.9 min on 16 vCPUs (AMD EPYC).", "r²SCAN single point with band energies, 6 runs (8 atoms): from 6 s (14 k-points, bands at 4 k-points) to 32 s (75 k-points, bands at 61 k-points) on 4 vCPUs, summing to 68 s.", "r²SCAN single point with band energies (112 atoms, 1 k-point, bands at 3 k-points): 57 s on 16 vCPUs (AMD EPYC).", "The learned potential PET-MAD, first guess at the structure, which DFT may not use (8 atoms): 10 s on 4 vCPUs (Intel Xeon).", "The learned potential PET-MAD, relaxations of the shaken end members, with the choice of their supercell (112 atoms): 36 s on 4 vCPUs (Intel Xeon).", "HSE06 single point with band energies, 4 runs (8 atoms, bands at 4 k-points): from 23 s (14 k-points) to 43 s (5×5×5 k-mesh) on 16 vCPUs (AMD EPYC), summing to 2.1 min.", "icet and the learned potential PET-MAD, search for a special quasirandom structure, and its relaxation to start DFT from (112 atoms): 42 s on 4 vCPUs (Intel Xeon).", "r²SCAN+SOC single point with band energies, 2 runs (8 atoms, 14 k-points, bands at 4 k-points): 17 to 23 s each on 4 vCPUs (AMD EPYC).", "HSE06 single point with unfolded bands (112 atoms, 1 k-point, bands at 2 k-points): 34 min on 32 vCPUs (AMD EPYC).", "HSE06 single point with unfolded bands, 2 runs (8 atoms, 14 k-points, bands at 2 k-points): 19 s to 2.4 min each on 16 vCPUs (Intel Xeon).", "r²SCAN single point with unfolded bands, 3 runs (bands at 2 k-points): from 5 s (8 atoms, 14 k-points) to 6.9 min (112 atoms, 1 k-point) on 16 vCPUs (Intel Xeon), summing to 7.2 min.", "Together these used 22 vCPU-hours.", "Its runs, timed or not, include those on its pure end members."]}}